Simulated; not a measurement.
{"fragment": "Al(acac)(CH3)2", "formula": "AlC7H13O2", "abbreviations": {"acac": "acetylacetonate, C5H7O2"}, "face": "Mo(110)", "about": "Part of a network of reactions for the thermal atomic layer deposition of Mo on itself. The slab was cut from the crystal at rev-vdW-DF2's lattice (a = 3.149 Å), and is 6.7 Å thick, with its lowest 50% of atoms held. In rev-vdW-DF2's tests of this slab with Cl, CO and an adatom, a finer k-mesh than the energies' moved an energy of adsorption by up to 0.03 eV (1.5%), a wider cell (where the site was the same) by 0.02 eV (0.8%), and more held layers by 0.02 eV (0.9%), where the percentages are of those energies' mean size. ", "method": "Plane-wave PAW DFT. rev-vdW-DF2 made the structures and vibrations, from starts that learned potentials proposed, and r²SCAN+rVV10, optB88-vdW and RPBE are single points on those structures. optB88-vdW is close kin to rev-vdW-DF2, so their agreement shows little, and RPBE has no dispersion, so it binds large fragments too weakly. A star marks what is adsorbed. Each fragment is alone in its cell on a clean face, where a film that grows is crowded and rough. Energies are electronic, with no zero-point energy unless they say so. The slab is Mo100, with its lowest 50 atoms held, in a cell of 1.75 nm² by 25 Å, with a dipole correction. Its k-mesh is 2×2 shifted for structures and 3×3 for energies, which are extrapolated from a Gaussian smearing of 0.2 eV. Each energy had a search for lower electronic states. rev-vdW-DF2's also tested for a magnet, and the other methods have spin only where it found one. Free molecules and solids were relaxed in rev-vdW-DF2 too, in cells and meshes of their own, and each method has one cutoff for them and the slab. Atoms count as bonded within 1.22 times the sum of their covalent radii plus 0.1 Å, and hollows of different stacking aren't told apart. Wavenumbers are with the slab held still, so by the reduced mass the stretch of a bond to one of its atoms is too low, by up to about half where that atom is much the lighter.", "search": "The learned potential PET-MAD relaxed 112 starts, which were made by docking it at random sites. It then tried 96 changes to the lowest. Another learned potential relaxed 144 more starts. DFT relaxed 4 of the proposed structures.", "known_errors": ["Against 9 binding energies of H, O and small molecules on Ru, Rh and Ir, derived from measurements, the mean absolute error was 0.33 eV (29% of the mean size) in rev-vdW-DF2, 0.49 (43%) in r²SCAN+rVV10, 0.33 (29%) in optB88-vdW and 0.29 (25%) in RPBE. In rev-vdW-DF2, all of them were too strong. RPBE's error is mostly that of NH₃ and two alkanes, which it binds too weakly or not at all. In rev-vdW-DF2, 7 differences between them of over 0.2 eV (0.61 on average) were 25% off, and 100% had the right sign. So rev-vdW-DF2 missed our pass mark (0.2 eV and 25%, with differences under 50% off and 85% right in sign). Trends between faces are barely tested. No measured case had a halogen, a precursor or a large ligand, or was on Mo or a compound.", "In all 26 whole reactions that were checked against tabulated enthalpies (of metal halides, carbonyls and RuO₄), all four methods put the way from the gaseous precursor to the film too far uphill, by a mean 1.6 to 1.9 eV a molecule (47% to 57% of the mean size). Their spread doesn't show this error, and how it's shared among the steps is unknown.", "A random 75 early fragments were searched again, about three times as hard and from another seed. In rev-vdW-DF2 that found a state over 0.1 eV lower (3% of a mean formation energy) in 6 of them, by at most 0.8 eV. The larger ones among them had had about 50 to 65 starts on PET-MAD, where later ones have 112."], "first_starts_that_became_something_else_on_PET-MAD": {"Al(acac)(CH3)* + CH3*": 47, "AlH(CH3C(O)CC(CH3)O)(CH3)* + CH3*": 1, "Al(CH3C(O)CC(CH3)O)(CH3)* + CH3* + H*": 1}, "adsorption_energy_eV": {"reaction": "Al(acac)(CH3)2(g) → Al(acac)(CH3)2*", "rev-vdW-DF2": -2.98, "r²SCAN+rVV10": -3.4, "optB88-vdW": -2.87, "RPBE": -0.46, "range": "2.94 eV, 121% of their mean size (0.53 eV without RPBE)", "signs": "agree"}, "formation_energy_eV": {"reaction": "Al(solid) + 7 CH4(g) + 2 H2O(g) → Al(acac)(CH3)2* + 9.5 H2(g)", "rev-vdW-DF2": 1.69, "r²SCAN+rVV10": 1.97, "optB88-vdW": 1.44, "RPBE": 5.33, "range": "3.89 eV, 149% of their mean size (0.53 eV without RPBE)", "signs": "agree"}, "desorption": {"about": "Whole, by detailed balance with an ideal gas, assuming that every collision sticks with no barrier, on 15 sites a nm². It may react sooner. The adsorbate's atoms vibrate harmonically on a rigid slab, with imaginary modes and those under 50 cm⁻¹ raised to that, which understates the entropy of what is loosely bound.", "°C": [200, 300, 400], "rev-vdW-DF2_zero_point_change_on_adsorbing_eV": -0.11, "free_energy_of_adsorption_at_10_Pa_eV": {"rev-vdW-DF2": [-1.47, -1.13, -0.8], "r²SCAN+rVV10": [-1.89, -1.55, -1.22], "optB88-vdW": [-1.36, -1.02, -0.69]}, "log10_rate_constant_per_s": {"rev-vdW-DF2": [-11.9, -6.2, -2.2], "r²SCAN+rVV10": [-16.3, -9.9, -5.4], "optB88-vdW": [-10.7, -5.2, -1.4], "range": [5.6, 4.7, 4.0]}, "unbound_at_this_structure_or_too_weakly_bound_for_a_rate_in": ["RPBE"]}, "in_rev-vdW-DF2": {"bonded": "H to 1 Mo (×3); C to 2 Mo; O to 1 Mo (×2); C to 1 Mo (×2); C to 3 Mo", "bonds_to_the_slab_Å": {"H4–Mo(s)": [2.09], "H12–Mo(s)": [2.17], "C14–Mo(s)": [2.44, 2.65], "O15–Mo(s)": [2.12], "C16–Mo(s)": [2.23], "C18–Mo(s)": [2.42, 2.59, 2.69], "C19–Mo(s)": [2.56], "H20–Mo(s)": [2.04], "O23–Mo(s)": [2.13]}, "own_bonds_Å": {"Al1–C2": 1.99, "Al1–C6": 1.96, "C10–C14": 1.5, "Al1–O15": 1.86, "C14–O15": 1.42, "C14–C16": 1.44, "C16–C18": 1.46, "C18–C19": 1.51, "C19–H20": 1.16, "Al1–O23": 1.84, "C18–O23": 1.43}, "bader_charge_e": -1.26, "bader_charges_e": {"Al1": 2.4, "C2": -0.75, "C6": -0.7, "C10": -0.02, "C14": 0.27, "O15": -1.26, "C16": -0.18, "C18": 0.21, "C19": -0.04, "O23": -1.26}, "work_function_eV": {"clean": 4.84, "with_it": 4.24}, "d_band_centre_of_the_bonded_atoms_when_clean_eV": -0.2, "largest_move_of_a_slab_atom_Å": 0.12, "wavenumbers_cm-1": "62 79 83 93 102 130 140 156 175 192 205 233 244 249 268 277 293 306 358 396 439 484 507 543 553 569 587 614 652 656 667 692 715 795 804 916 958 1002 1031 1038 1128 1162 1189 1215 1272 1285 1298 1327 1365 1375 1387 1406 1408 1415 1479 1517 2292 2547 2588 2903 2922 2933 2961 2963 2991 2992 3033 3036 3065", "poses_and_their_eV_above_it_on_the_structures_mesh": [["H to 1 Mo (×3); C to 2 Mo; O to 1 Mo (×2); C to 1 Mo (×2); C to 3 Mo", 0.0], ["Al to 3 Mo; C to 1 Mo (×3); O to 2 Mo (×2); C to 2 Mo", 0.02]], "structure_Å": "Al1 0.00 0.00 3.03; C2 1.79 0.85 2.83; H3 2.48 0.13 3.30; H4 2.43 1.30 2.02; H5 1.71 1.71 3.53; C6 -0.48 -0.25 4.92; H7 -0.49 0.70 5.47; H8 -1.47 -0.71 5.05; H9 0.25 -0.90 5.44; C10 -1.73 -3.48 2.74; H11 -2.77 -3.72 3.00; H12 -1.31 -4.32 2.11; H13 -1.10 -3.53 3.64; C14 -1.62 -2.11 2.12; O15 -0.30 -1.61 2.15; C16 -2.71 -1.19 2.33; H17 -3.57 -1.54 2.89; C18 -2.63 0.24 2.03; C19 -3.73 1.09 2.63; H20 -4.35 1.75 1.92; H21 -4.48 0.48 3.15; H22 -3.29 1.83 3.31; O23 -1.36 0.87 2.15; Mo(s) 1.68 1.08 0.09; Mo(s) -1.93 -4.07 0.05; Mo(s) -2.87 -1.49 0.12; Mo(s) -0.08 -1.53 0.05; Mo(s) -3.78 1.09 0.07; Mo(s) -1.03 1.12 0.06"}, "doubts": ["Some of these results are doubtful; see the notes after them."], "notes_on_the_results": {"doubts": ["In DFT 1 of its 4 starts didn't stay whole, and the lowest of those became Al(acac)(CH3)* + CH3*, so this minimum may be a high and short-lived one, whose energy is no guide to how strongly the face binds it."]}, "run_times": ["a search for a fragment's poses with the learned potential PET-MAD (123 atoms): 992 s on 16 vCPUs (Intel Xeon).", "relaxations with a learned potential, and not DFT (123 atoms): 35 s on one shared H100.", "rev-vdW-DF2 relaxation of a slab, 5 runs (100 to 123 atoms): 112 to 1,452 s each on 16 vCPUs (AMD EPYC, Intel Xeon).", "rev-vdW-DF2 single point on a slab, with a search for lower electronic states, 3 runs (100 to 123 atoms): 64 to 610 s each on 16 vCPUs (AMD EPYC).", "r²SCAN+rVV10 single point on a slab, with a search for lower electronic states, 2 runs (100 to 123 atoms): 253 to 428 s each on 16 vCPUs (AMD EPYC).", "optB88-vdW single point on a slab, with a search for lower electronic states, 2 runs (100 to 123 atoms): 78 to 137 s each on 16 vCPUs (AMD EPYC).", "RPBE single point on a slab, with a search for lower electronic states, 2 runs (100 to 123 atoms): 63 to 371 s each on 16 vCPUs (AMD EPYC, Intel Xeon).", "a run of the DFT code that needed more memory (123 atoms): 602 s on 16 vCPUs (AMD EPYC).", "rev-vdW-DF2 single point on a slab, with a search for lower electronic states (123 atoms): 342 s on 32 vCPUs (Intel Xeon).", "rev-vdW-DF2 force constants of an adsorbate by finite differences in the DFT code, 4 runs (123 atoms): 1,189 to 2,605 s each on 16 vCPUs (AMD EPYC, Intel Xeon)."]}